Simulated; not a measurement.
{"formula": "SrCuNpS3", "space_group": "Cmcm", "property": "Mössbauer parameters", "of": {"nucleus": "237Np"}, "method": {"name": "r²SCAN", "program": "dft", "known_error": "In our tests its isomer shifts missed 6 measured ones by 6 mm/s on average, of a range of 92."}, "notes": ["The parameters are for atoms at rest. They are calculated with harder PAW data than usual. Velocities are for the γ ray of 59.54 keV. The coupling is eQVzz, for the ground level's tabulated quadrupole moment Q of +3886 mb (Stone, IAEA, INDC(NDS)-0833, 2021).", "The isomer shift is against NpAl₂, from the density at the nucleus by a straight line that is fitted to the measured shifts of 6 sites. So few sites, of which only one is in a metal, make the known error itself unsure. The one of Np(VI) was missed by 16 mm/s when it was left out of the fit. We haven't compared this nucleus's calculated couplings with measured ones.", "Spin–orbit coupling is left out, which can move the gradients at and beside Np. In our tests it moved some heavy elements' by next to nothing, and Bi's in Bi₂Se₃ by over half.", "The gradients are those of the magnetic state, whose order, uneven filling of the orbitals or slight distortion can give a site a gradient or an asymmetry that the structure's symmetry forbids.", "The remaining notes are on the crystal's structure and ground state.", "A partly filled 5f shell has several states in r²SCAN, and a calculation can end in one that is up to 0.1 eV per atom above the lowest, with another gap and another ranking of the magnetic orders.", "The ground state's moments on neptunium are the spins alone, without the orbital moments that spin–orbit coupling brings. The real moments on neptunium, and their order, may be quite different, or they may vanish.", "r²SCAN puts the filled 5f levels of neptunium too high and the empty ones too low, so the real gap may be much wider than r²SCAN's.", "r²SCAN can choose the wrong magnetic order, or give one to a crystal that really has none."], "caution": "The crystal's structure or ground state is in some doubt; see the notes after the results.", "values": {"sites": {"Np": {"isomer_shift_mm_per_s": 24, "quadrupole_coupling_mm_per_s": null}}}, "structure": {"cell": {"a": 3.996, "b": 12.998, "c": 10.537}, "sites": [["Sr", "4c", 0, 0.2518, 0.25], ["Cu", "4c", 0, 0.5275, 0.25], ["Np", "4a", 0, 0, 0], ["S", "4c", 0, 0.9245, 0.25], ["S", "8f", 0, 0.3616, 0.577]], "relaxed_in": "r²SCAN", "starting_structure": "a calculated one from the Alexandria database"}, "ground_state": {"method": "r²SCAN", "program": "dft", "energy_above_hull_meV_per_atom": null, "magnetic_order": "ferromagnetic", "kind_of_order_is_decided_in_this_method": false}, "notes_on_the_results": {"notes": ["At Np the calculation gives a quadrupole coupling eQVzz of +18.63 mm/s, from Vzz = +9.52 at 57° to its shortest bond (to S) and η = 0.55, with Vzz in 10²¹ V/m².", "No quadrupole coupling is given as a value, since the f shell may be partly filled, and this calculation can't be relied on for which of its orbitals are filled.", "No hyperfine field is given, since at Np it usually comes mostly from the 5f electrons' orbital moment, which needs spin–orbit coupling.", "The remaining notes are on the crystal's structure and ground state.", "The magnetic order is undecided, since the lowest states are too close to rank with confidence.", "The gap depends on the order: in r²SCAN and on the same k-points, another state, with opposed spins and no net moment, has a gap that is 0.20 eV wider.", "An order of the f orbitals shifts atoms by up to 0.03 Å, which is averaged out in the structure that is given.", "The f electrons can settle in several states here, and a plain start needn't reach the lowest. So after a first relaxation and search of the magnetic orders, the DFT code searched for it, on coarse settings and with no symmetry imposed. The r²SCAN structure and order were then found again, starting from that search's orbitals, which have less symmetry than the structure that is given, as the final ones may. A lower state may still exist, as in a larger cell. The crystal isn't compared with competing phases, since their orbitals weren't searched in that way. The ground state wasn't run with spin–orbit coupling."]}, "run_times": {"this_property": ["r²SCAN single point with electric field gradients (12 atoms, 180 k-points, spin-polarised, 800 eV cutoff): 2.2 min on 16 vCPUs (Intel Xeon)."]}}